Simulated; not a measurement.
{"formula": "HoPtGa", "space_group": "Pnma", "property": "orbital make-up of the electronic states", "method": {"name": "r²SCAN, with Löwdin's projections of the states", "program": "our DFT code", "known_error": "In our tests on 61 crystals, our DFT code and VASP agreed within 0.05 eV on a centre and 1 point on a share nine times in ten, but another choice of orbitals often changes a share by 10 to 60% of itself, and typically moves a centre by 0.1 eV, or by 0.3 for an early metal's d and 0.7 for a metal's p."}, "notes": ["Our DFT code projects the states on free atoms' orbitals, made orthogonal by Löwdin's method, and our own script averages over energy, so counts and shares are approximate.", "A shell's centre is the mean energy of the middle 80% of its filled states, over all its element's atoms, and its marks are the means around their 10% and 90% points. Its count includes its share of the bonds, so a formally empty shell has one too.", "Energies are from the Fermi level, and states are counted down to −12 eV, or −17 for Ho 5d, Ga 4s and Ga 4p. A shell may have gaps between its marks, so its centre is a mean and needn't be a level. Weight in a distant band can pull a mark far out, and the centre too.", "Densities of states are of both spins, and are converged to about 5%, except beside narrow peaks and in dips. Those at the Fermi level are averaged over about 0.1 eV, so beside a steep edge they take in its tail.", "The rest of the states lies in shells that aren't named, such as most elements' outer s, or in no orbital, as between the atoms. Most metals' empty p shells aren't projected on, so their neighbours' counts and shares take in part of that weight.", "The d shell of Ho is wide enough to take in part of the neighbours' states, so its weight in the filled states and at the Fermi level can be too high.", "These states are calculated without spin–orbit coupling, which would split Pt 5d.", "The remaining notes are on the crystal's structure and ground state.", "Ho is calculated as trivalent, with its 4f electrons held in the core, so their moment and levels are left out. Its PAW file is pslibrary's, regenerated with an added f projector that was set by agreement with VASP.", "The ground state's values with spin–orbit coupling are our DFT code's without it, plus the changes that VASP finds in r²SCAN, since our DFT code can't add it with our PAW files that hold 4f electrons in the core."], "caution": "The crystal's structure or ground state is in some doubt; see the notes after the results.", "values": {"filled_shells": {"Ho 5d": {"electrons_per_atom": 2.1, "centre_eV": -2.93, "lower_mark_eV": -6.7, "upper_mark_eV": -0.4}, "Pt 5d": {"electrons_per_atom": 8.9, "centre_eV": -3.73, "lower_mark_eV": -4.9, "upper_mark_eV": -2.5}, "Ga 4s": {"electrons_per_atom": 1.2, "centre_eV": -6.88, "lower_mark_eV": -8.8, "upper_mark_eV": -2.0}, "Ga 4p": {"electrons_per_atom": 2.3, "centre_eV": -3.0, "lower_mark_eV": -5.9, "upper_mark_eV": -0.4}}, "states_at_the_fermi_level_per_eV_per_atom": 0.48, "mean_states_per_eV_per_atom_in_ranges_from_the_fermi_level": {"−1.5 to 0 eV": 0.49, "−0.3 to 0 eV": 0.47, "0 to 0.3 eV": 0.5, "0 to 1.5 eV": 0.42}, "shares_at_the_fermi_level_percent": {"Ho 5d": 37, "Ga 4p": 36, "Pt 5d": 14, "Ga 4s": 3, "the rest": 10}, "states_at_the_fermi_level_per_eV_per_atom_of_its_element": {"Ho 5d": 0.52, "Pt 5d": 0.2, "Ga 4s": 0.042, "Ga 4p": 0.51}}, "structure": {"cell": {"a": 6.836, "b": 4.404, "c": 7.607}, "sites": [["Ho", "4c", 0.0133, 0.25, 0.2007], ["Pt", "4c", 0.2771, 0.25, 0.9044], ["Ga", "4c", 0.1759, 0.25, 0.577]], "relaxed_in": "r²SCAN", "starting_structure": "a calculated one from the Materials Project"}, "ground_state": {"method": "r²SCAN", "program": "our DFT code", "energy_above_hull_meV_per_atom": 0, "magnetic_order_without_4f_moments": "none"}, "notes_on_the_results": {"notes": ["Within 1.5 eV of the Fermi level the density of states, per eV and atom and averaged over about 0.1 eV, is highest (0.63) at −0.70 eV. It stays above half of that from −1.38 to +1.03 eV. Within 1.5 eV of the Fermi level it is lowest (0.26) at the lower end of that range.", "The remaining notes are on the crystal's structure and ground state.", "Learned potentials relaxed some other structures of this formula and put them higher, and DFT didn't calculate them, so one may still be lower."]}, "run_times": {"this_property": ["Our DFT code, r²SCAN single point with density of states (12 atoms, 200 k-points, 1,350-point k-mesh for the density of states): 37 s on 16 vCPUs (AMD EPYC)."]}}